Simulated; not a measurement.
{"formula": "Rb4Mn3SnCl12", "space_group": "Im-3m", "property": "effective masses", "method": {"name": "r²SCAN+U+rVV10 without spin–orbit coupling or phonons, as the bare bands' conductivity masses, averaged over each edge's carriers at 300 K", "program": "The DFT code and BoltzTraP2 26.3.1", "known_error": "We have no test on magnets, whose masses depend strongly on the functional and the U."}, "notes": ["The distance to the next band is the least at one k-point, among the states within 0.1 eV of the edge.", "Spin–orbit coupling on its heavy atoms can change the masses markedly.", "The moments are held in their order, which a real crystal may have lost at 300 K. Another order, even of nearly the same energy, can halve or double a heavy mass.", "The calculated cell is nearly 8 copies of a smaller one. That folds the bands, so the next band can be the same one, brought from another wavevector.", "These masses can depend strongly on the U, and with the same U two codes differed by a quarter in one of our tests. Real carriers in such a crystal may hop as small polarons, which are left out.", "The remaining notes are on the crystal's structure and ground state.", "In our tests on five chlorides and bromides, the gap in r²SCAN with a U was up to 1.5 eV too narrow.", "With spin–orbit coupling a gap in r²SCAN+U+rVV10 is usually too narrow, so it needn't be nearer the real one than the gap without.", "r²SCAN+U+rVV10 can choose the wrong magnetic order, or give one to a crystal that really has none."], "caution": "The crystal's structure or ground state is in some doubt; see the notes after the results.", "structure": {"cell": {"a": 10.307}, "sites": [["Rb", "8c", 0.25, 0.25, 0.25], ["Mn", "6b", 0, 0.5, 0.5], ["Sn", "2a", 0, 0, 0], ["Cl", "12d", 0.25, 0, 0.5], ["Cl", "12e", 0.2634, 0, 0]], "relaxed_in": "r²SCAN+U+rVV10 (U = 1.7 eV on Mn)", "starting_structure": "a calculated one from the Alexandria database"}, "values": {"electron_mass_mₑ": 0.77, "electron_density_of_states_mass_mₑ": 3.4, "effective_density_of_conduction_states_at_300_K_per_cm3": 1.5e+20, "distance_to_the_next_conduction_band_of_its_spin_eV": 0.0, "hole_mass_mₑ": 2.2, "hole_density_of_states_mass_mₑ": 2.6, "effective_density_of_valence_states_at_300_K_per_cm3": 1e+20, "distance_to_the_next_valence_band_of_its_spin_eV": 0.74}, "ground_state": {"method": "r²SCAN+U+rVV10", "program": "dft", "energy_above_hull_meV_per_atom": 28, "magnetic_order": "antiferromagnetic"}, "notes_on_the_results": {"notes": ["Three bands of one spin meet at the conduction bottom, to within 5 meV.", "The remaining notes are on the crystal's structure and ground state.", "The ground state's band edges weren't searched for again with spin–orbit coupling, so its gap with that may be too wide."]}, "run_times": {"this_property": ["r²SCAN+U+rVV10 single point with band energies, 8 runs (40 atoms, 54 k-points, spin-polarised): from 51 s (bands at 8 k-points) to 9.6 min (bands at 160 k-points) on 16 vCPUs (Intel Xeon), summing to 35 min.", "BoltzTraP2, band interpolation and Boltzmann transport (40 atoms, 14 bands, 382 irreducible k-points): 5 s on 4 vCPUs (AMD EPYC).", "Together these used 9.4 vCPU-hours."]}}